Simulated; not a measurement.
{"formula": "Ti2CoIr2CuGa2", "space_group": "P-4m2", "property": "plasma frequency and Fermi velocity", "method": {"name": "r²SCAN", "program": "The DFT code and BoltzTraP2 26.3.1", "known_error": "In our tests on 28 metals, its plasma frequencies missed the measured ones by 13% in the median and were mostly too high, most of all in the magnets Fe and FeSn, at 1.7 and 2.6 times the measured."}, "notes": ["BoltzTraP2 interpolated the bands from 100 irreducible k-points. The sums over the Fermi surface are at 300 K, without spin–orbit coupling. The plasma frequency is Drude's, unscreened. All electrons are taken to have one mean free path λ, which isn't calculated. Correlations that make electrons heavier are left out.", "These are the figures of the magnetic order that is given, and can change much with that order.", "The remaining notes are on the crystal's structure and ground state.", "r²SCAN puts the magnetic metals Cr, Fe and Co too low in energy beside many of their compounds, so one that has been made can seem unstable, most of all where that element is among its competing phases.", "r²SCAN can give a metal moments that are too large, or that the real one lacks, and can choose the wrong order."], "structure": {"cell": {"a": 4.266, "c": 6.047}, "sites": [["Ti", "2g", 0, 0.5, 0.2458], ["Co", "1a", 0, 0, 0], ["Ir", "1b", 0.5, 0.5, 0], ["Ir", "1d", 0, 0, 0.5], ["Cu", "1c", 0.5, 0.5, 0.5], ["Ga", "2g", 0, 0.5, 0.7512]], "relaxed_in": "r²SCAN", "starting_structure": "a calculated one from the Open Quantum Materials Database"}, "values": {"plasma_frequency_eV": 3.5, "rms_fermi_velocity_1e5_m_per_s": 3.42, "resistivity_times_mean_free_path_1e-16_ohm_m2": 14.2, "lowest_plasma_frequency_eV": 3.44, "highest_plasma_frequency_eV": 3.52, "resistivity_times_mean_free_path_along_best_axis_1e-16_ohm_m2": 14.1, "resistivity_times_mean_free_path_along_worst_axis_1e-16_ohm_m2": 14.6}, "ground_state": {"method": "r²SCAN", "program": "dft", "energy_above_hull_meV_per_atom": 26, "magnetic_order": "antiferromagnetic"}, "notes_on_the_results": {"notes": ["The plasma frequency is 3.52 eV in the ab plane and 3.44 along c, with a root mean square of 3.50. On their own k-mesh, these sums have 0.55 states per eV and atom at the Fermi level.", "The resistivity times λ is 14.1 × 10⁻¹⁶ Ω m² in the ab plane and 14.6 along c, with a harmonic mean of 14.2."]}, "run_times": {"this_property": ["r²SCAN single point with band energies, 3 runs (16 atoms, 384 k-points, spin-polarised): from 36 s (bands at 45 k-points) to 2.0 min (bands at 320 k-points) on 16 vCPUs (AMD EPYC), summing to 3.3 min.", "BoltzTraP2, band interpolation and Boltzmann transport, 2 runs (16 atoms, 12 bands): 5 s (45 irreducible k-points) and 5 s (100 irreducible k-points) on 4 vCPUs (AMD EPYC).", "Together these used 54 vCPU-minutes."]}}